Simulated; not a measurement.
{"material": "amorphous Si₅₇Mg₄₃ oxynitride with 40% N", "family": "silicate glasses and oxynitrides", "design": {"base": "Si", "second": "Mg", "second_percent": 43, "third": null, "third_percent": 0, "fourth": null, "fourth_percent": 0, "nitrogen": 40}, "nominal_atomic_percent": {"Mg": 18.63, "N": 22.67, "O": 34.01, "Si": 24.69}, "method": "One cell of this glass, which learned potentials quenched from the melt and DFT then relaxed. One cell's values scatter about the glass's. Springs kept the hot anions from pairing. So fast a quench leaves more disorder than a real glass has, and the composition may really crystallise or unmix. VASP then calculated the cells in r²SCAN+rVV10 at one k-point, without spin. A cell counts as relaxed if no force is over 0.15 eV/Å. A learned potential proposes how the ions follow a strain or a field, and directions in which it slides are pinned. That can leave one cell's modulus a fifth too high. The moduli are Voigt's averages, an upper bound. Neighbours are counted within 1.32 times the cation's usual distance to its three nearest anions, and their means are over the cations. The mean bond length averages each kind of bond's median. The formation energy is from the elements' crystals and molecules, whose runs had their own cutoff and k-meshes, with no correction. The electrons' responses are plain r²SCAN's. The spectrum is of independent electrons on a finer mesh, with the empty bands raised by HSE06's shift. Tauc's line is fitted where α is 30,000 to 200,000 per cm, and no gap is given where it ends well below the cells' lowest transitions. The index is at 633 nm, from ε∞ in a finite field, with that spectrum's dispersion.", "check_against_measurements": {"summary": "Against measurements on dense films and bulk glasses of oxides and oxynitrides, this method's mean error, and its root-mean-square error in a change, were: density 1% low and 5% (45 cases); Young's modulus 18% low and 21% (29 cases); index 1% high and 3% (34 cases); dielectric constant κ 3% low and 37% (76 cases); Tauc gap 13% low and 23% (31 cases, and 1 with no value). Over amorphous materials of all sorts, they were 1% high and 2% for 50 bond lengths, and 1% high and 13% for 53 coordination numbers. No formation energy or thermal conductivity was compared.", "properties": {"density": {"bar": "met", "least_change_taken_as_resolved": "12%"}, "Young's modulus": {"bar": "missed, with an error in a change of 21% (23% among films), against a bar of 11% and 64% for predicting no change", "least_change_taken_as_resolved": "26%"}, "refractive index": {"bar": "missed, with an error in a change of 4.1% among films, against a bar of 3.5% and 19% for predicting no change", "least_change_taken_as_resolved": "7%"}, "dielectric constant κ": {"bar": "missed, with an error in a change of 37% (45% among films), against a bar of 15% and 90% for predicting no change", "least_change_taken_as_resolved": "45%"}, "Tauc gap": {"bar": "missed, with an error in a change of 23%, against a bar of 9% and 39% for predicting no change", "least_change_taken_as_resolved": "26%"}, "mean bond length": {"bar": "missed, with an error in a change of 2.7% among films, against a bar of 2% and 22% for predicting no change", "least_change_taken_as_resolved": "4%"}, "mean coordination number": {"bar": "missed, with an error in a change of 13% (15% among films), against a bar of 10% and 69% for predicting no change", "least_change_taken_as_resolved": "17%"}}}, "atoms_in_the_cell": {"Mg": 18, "N": 22, "O": 33, "Si": 24}, "density_g_per_cm3": 2.767, "youngs_modulus_gpa": 135.107, "mean_coordination": 4.167, "mean_bond_length_angstrom": 1.854, "formation_energy_ev_per_atom": -2.207, "bulk_modulus_gpa": 97.798, "shear_modulus_gpa": 53.202, "failures": [], "structure_from_the_learned_potential": {"cubic_cell_side_angstrom": 10.56, "positions_angstrom": {"Mg": [[8.815, 8.531, 7.764], [5.509, 6.626, 4.917], [3.133, 8.121, 3.99], [10.385, 0.434, 7.265], [2.681, 0.372, 8.991], [6.254, 2.348, 6.816], [6.944, 6.149, 8.073], [6.642, 4.418, 0.627], [2.353, 0.429, 2.072], [3.614, 2.269, 4.636], [1.777, 2.467, 0.215], [5.89, 10.032, 2.961], [3.439, 5.183, 0.304], [7.822, 5.725, 2.835], [1.435, 7.588, 6.844], [7.921, 9.068, 0.01], [0.708, 3.924, 5.928], [7.989, 0.408, 5.474]], "N": [[7.733, 3.704, 2.301], [9.437, 4.714, 5.516], [6.271, 8.952, 1.157], [2.616, 5.98, 6.9], [9.315, 10.466, 9.004], [9.674, 7.311, 4.379], [1.799, 0.966, 4.423], [7.432, 2.518, 4.991], [10.022, 2.18, 2.966], [1.23, 0.494, 0.056], [1.95, 7.934, 10.336], [4.409, 9.576, 9.695], [4.27, 7.459, 8.529], [1.205, 8.813, 5.21], [3.972, 7.17, 0.925], [4.237, 4.819, 9.038], [4.769, 0.668, 1.457], [3.696, 9.594, 5.245], [9.731, 10.431, 3.897], [5.196, 2.739, 3.241], [10.108, 2.082, 5.871], [1.387, 6.842, 2.422]], "O": [[10.04, 3.664, 0.745], [7.983, 3.522, 7.295], [7.435, 1.05, 2.771], [10.083, 4.114, 8.81], [4.847, 3.426, 0.535], [6.966, 8.17, 8.858], [6.463, 6.218, 1.541], [6.347, 10.158, 4.834], [9.988, 8.708, 0.134], [7.589, 4.901, 9.503], [10.296, 6.228, 10.344], [8.273, 2.332, 9.603], [7.294, 6.11, 4.598], [1.182, 5.595, 4.733], [4.736, 1.376, 6.04], [7.546, 0.89, 7.367], [3.183, 2.205, 9.397], [0.142, 7.87, 8.274], [2.691, 9.13, 2.28], [9.315, 9.529, 6.181], [8.353, 6.847, 6.896], [5.431, 5.918, 6.804], [1.71, 4.43, 10.436], [9.843, 5.17, 2.803], [3.719, 6.184, 4.383], [6.787, 0.195, 9.953], [9.158, 0.198, 1.096], [5.717, 2.528, 8.637], [2.825, 2.395, 1.897], [5.562, 9.61, 7.18], [5.236, 7.94, 3.307], [2.675, 3.755, 5.408], [1.801, 0.065, 7.166]], "Si": [[4.47, 3.186, 9.318], [9.441, 3.638, 2.264], [3.612, 8.018, 9.973], [5.48, 10.254, 0.329], [0.159, 4.684, 10.221], [6.876, 2.608, 3.387], [4.081, 5.905, 7.769], [7.896, 0.89, 8.93], [2.159, 10.219, 5.547], [5.054, 10.355, 5.803], [10.278, 10.413, 10.452], [8.725, 3.239, 5.791], [2.725, 5.373, 5.325], [8.689, 6.219, 5.439], [8.471, 3.731, 8.824], [0.313, 6.303, 3.529], [5.511, 7.535, 1.751], [10.125, 8.952, 4.827], [2.32, 7.776, 1.498], [4.461, 2.296, 1.792], [9.044, 0.763, 2.602], [0.153, 1.378, 4.382], [5.435, 8.722, 8.473], [0.354, 7.644, 9.85]]}}, "structure_relaxed_by_dft": {"cubic_cell_side_angstrom": 10.534, "positions_angstrom": {"Mg": [[8.786, 8.522, 7.741], [5.492, 6.65, 4.924], [3.118, 8.095, 3.987], [10.362, 0.445, 7.254], [2.671, 0.368, 8.967], [6.247, 2.358, 6.798], [6.929, 6.129, 8.057], [6.617, 4.411, 0.601], [2.33, 0.427, 2.071], [3.603, 2.25, 4.64], [1.779, 2.45, 0.207], [5.856, 10.006, 2.961], [3.433, 5.173, 0.346], [7.784, 5.693, 2.823], [1.432, 7.564, 6.827], [7.897, 9.04, 0.01], [0.714, 3.939, 6.001], [7.982, 0.415, 5.456]], "N": [[7.699, 3.682, 2.281], [9.419, 4.712, 5.494], [6.253, 8.935, 1.153], [2.592, 5.934, 6.898], [9.283, 10.429, 8.982], [9.641, 7.302, 4.354], [1.815, 0.952, 4.403], [7.417, 2.513, 4.978], [10.001, 2.179, 2.95], [1.229, 0.487, 0.052], [1.937, 7.92, 10.302], [4.399, 9.559, 9.669], [4.239, 7.453, 8.483], [1.211, 8.782, 5.188], [3.961, 7.167, 0.918], [4.251, 4.831, 9.052], [4.739, 0.663, 1.457], [3.702, 9.551, 5.254], [9.722, 10.41, 3.88], [5.169, 2.714, 3.25], [10.097, 2.085, 5.86], [1.387, 6.786, 2.393]], "O": [[9.997, 3.665, 0.727], [7.969, 3.519, 7.272], [7.41, 1.041, 2.768], [10.091, 4.089, 8.761], [4.83, 3.412, 0.545], [6.94, 8.13, 8.853], [6.438, 6.199, 1.524], [6.347, 10.132, 4.817], [9.954, 8.677, 0.143], [7.604, 4.902, 9.481], [10.269, 6.209, 10.304], [8.275, 2.326, 9.581], [7.262, 6.093, 4.577], [1.171, 5.592, 4.728], [4.735, 1.368, 6.04], [7.537, 0.898, 7.339], [3.183, 2.198, 9.36], [0.132, 7.861, 8.242], [2.667, 9.105, 2.288], [9.305, 9.518, 6.163], [8.315, 6.847, 6.87], [5.414, 5.897, 6.79], [1.719, 4.409, 10.411], [9.801, 5.159, 2.791], [3.712, 6.167, 4.378], [6.769, 0.201, 9.924], [9.121, 0.188, 1.089], [5.731, 2.548, 8.626], [2.796, 2.391, 1.895], [5.597, 9.578, 7.161], [5.218, 7.923, 3.303], [2.658, 3.732, 5.389], [1.798, 0.058, 7.152]], "Si": [[4.467, 3.188, 9.304], [9.406, 3.629, 2.25], [3.596, 8.002, 9.94], [5.468, 10.237, 0.33], [0.17, 4.668, 10.185], [6.85, 2.595, 3.379], [4.064, 5.884, 7.758], [7.877, 0.89, 8.904], [2.166, 10.184, 5.536], [5.06, 10.323, 5.797], [10.247, 10.383, 10.426], [8.714, 3.238, 5.767], [2.709, 5.352, 5.311], [8.659, 6.211, 5.419], [8.47, 3.723, 8.795], [0.307, 6.286, 3.511], [5.496, 7.521, 1.744], [10.106, 8.931, 4.809], [2.305, 7.756, 1.491], [4.433, 2.287, 1.801], [9.022, 0.764, 2.594], [0.172, 1.384, 4.369], [5.418, 8.701, 8.454], [0.349, 7.628, 9.816]]}}, "run_times": ["melt and quench on the learned potential PET-MAD-S 1.6 (with VASP's single points, to correct its pressure), 6 runs (97 atoms): 4,714 to 6,006 s each on 4 vCPUs (AMD EPYC).", "r²SCAN+rVV10 relaxation in VASP, 6 runs (97 atoms): 210 to 728 s each on 16 vCPUs (AMD EPYC).", "r²SCAN response to a field in VASP, 4 runs (97 atoms): 325 to 1,159 s each on 16 vCPUs (AMD EPYC, Intel Xeon).", "r²SCAN+rVV10 force constants in VASP, 4 runs (97 atoms): 460 to 1,167 s each on 16 vCPUs (AMD EPYC).", "r²SCAN+rVV10 elastic constants in VASP, 6 runs (97 atoms): 640 to 1,155 s each on 16 vCPUs (AMD EPYC, Intel Xeon).", "HSE06 levels in VASP, 4 runs (97 atoms): 117 to 160 s each on 16 vCPUs (AMD EPYC).", "r²SCAN optical spectrum in VASP, 4 runs (97 atoms): 509 to 1,006 s each on 16 vCPUs (AMD EPYC, Intel Xeon)."]}